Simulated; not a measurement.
{"formula": "K4PbPu3O12", "space_group": "R-3", "property": "relaxed structure and formation energy", "method": {"name": "r²SCAN+U (U = 1 eV on Pu)", "program": "dft", "known_error": "On 18 oxides and halides of Np and Pu in our tests, each left out of the fit of its elements' energies, it missed measured formation enthalpies by 0.04 eV per atom on average, but, partly against estimated enthalpies, it put some halides 0.05 to 0.27 too low."}, "notes": ["A learned potential took the relaxation's first steps, and DFT finished it. No distortion of lower symmetry was looked for, except any that an order of spins or orbitals brings, so the crystal may be unstable against one.", "The values with spin–orbit coupling rest on a further run, with no atom moved and the spins started along c. All the others leave it out. Without spin–orbit coupling, the formation energy of a compound of Pb or Bi is probably too low.", "The hull is built from a list of measured and predicted phases of these elements, in the same method. Most of those were relaxed by a learned potential and then loosely by DFT, which in a few left the potential's cell as it was.", "The energies of the metals with a U, and of O₂, F₂ and Cl₂, each have a shift that is fitted to measured formation enthalpies.", "The density takes Pu's mass number as 244.", "A label such as K1 counts that element's sites, in the structure's order.", "The formation energy is relative to bcc K, fcc Pb, Pu's fitted energy and O₂'s fitted energy.", "Our list of phases has no other structure of this formula, so none was compared.", "The moments on plutonium are the spins alone, without the orbital moment, which opposes the spin and is usually as large or larger. The real moments on plutonium, and their order, may be quite different, or they may vanish.", "Plutonium has no stable isotope, so this crystal is radioactive.", "Its gap is called direct or indirect in the zone of the magnetic cell, which is twice as large as the crystal's primitive cell and folds its bands.", "The formation energy isn't corrected for spin–orbit coupling.", "In our tests on NpO₂ and PuO₂, the gap in r²SCAN+U was 0.9 to 1.4 eV too narrow (against the measured gaps in McCleskey et al., J. Appl. Phys. 113, 013515, 2013).", "With spin–orbit coupling a gap in r²SCAN+U is usually too narrow, so it needn't be nearer the real one than the gap without.", "r²SCAN+U can choose the wrong magnetic order, or give one to a crystal that really has none."], "caution": "Some of these results are doubtful; see the notes after them.", "values": {"formation_energy_eV_per_atom": -2.392, "energy_above_hull_meV_per_atom": 39, "band_gap_eV": 1.23, "gap_is_direct": false, "least_direct_gap_eV": 1.31, "density_g_per_cm3": 6.67, "volume_Å3_per_atom": 16.02, "magnetic_order": "antiferromagnetic", "kind_of_order_is_decided_in_this_method": true, "net_moment_μB_per_formula_unit": 0.0, "band_gap_with_spin_orbit_eV": 1.12, "dimensions_of_bonding": 3, "is_polar": false, "nearest_neighbours_Å": {"Pu–O": 1.91, "Pb–O": 2.42, "K–O": 2.85}, "neighbours": {"K1": "12 O (6 at 3.03 and 6 at 3.06 Å) [KO₁₂ cuboctahedron]", "K2": "12 O at 2.85 to 3.26 Å [KO₁₂ cuboctahedron]", "Pb": "6 O at 2.42 Å [PbO₆ octahedron]", "Pu": "6 O (2 at 1.91, 2 at 2.09 and 2 at 2.24 Å) [PuO₆ octahedron, uneven bonds]", "O1": "2 Pu at 2.09 and 2.24 Å (170° apart) and 4 K (1 at 2.85, 2 at 3.06 and 1 at 3.24 Å)", "O2": "1 Pu at 1.91 Å, 1 Pb at 2.42 Å and 4 K at 2.86 to 3.26 Å"}, "shortest_distances_of_other_pairs_Å": {"K–Pb": 3.73, "K–Pu": 3.73}, "lowest_mixture_of_other_formulas": [{"formula": "K2PuO4", "space_group": "I4/mmm", "share_of_atoms": 0.467, "formation_energy_eV_per_atom": -2.456, "structure_is_from": "the Materials Project"}, {"formula": "K2Pb3O7", "space_group": "Pnma", "share_of_atoms": 0.2, "formation_energy_eV_per_atom": -1.332, "structure_is_by_analogy": true}, {"formula": "K2Pu2O7", "space_group": "P-1", "share_of_atoms": 0.183, "formation_energy_eV_per_atom": -2.598, "structure_is_by_analogy": true}, {"formula": "PuO2", "space_group": "Fm-3m", "share_of_atoms": 0.15, "formation_energy_eV_per_atom": -3.613, "structure_is_from": "the Materials Project"}], "energy_above_that_mixture_meV_per_atom": 39}, "structure": {"cell": {"a": 12.202, "c": 7.455}, "sites": [["K", "3a", 0, 0, 0], ["K", "9e", 0.5, 0, 0], ["Pb", "3b", 0, 0, 0.5], ["Pu", "9d", 0.5, 0, 0.5], ["O", "18f", 0.0163, 0.2583, 0.0158], ["O", "18f", 0.0762, 0.1849, 0.6901]], "relaxed_in": "r²SCAN+U (U = 1 eV on Pu)", "before_relaxation": {"source": "a calculated one from the Alexandria database", "space_group": "Im-3m", "cell": {"a": 8.706}, "sites": [["K", "8c", 0.25, 0.25, 0.25], ["Pb", "2a", 0, 0, 0], ["Pu", "6b", 0, 0.5, 0.5], ["O", "12d", 0.25, 0, 0.5], ["O", "12e", 0.279, 0, 0]]}}, "notes_on_the_results": {"notes": ["The crystal's relaxation began in space group Im-3m with 20 atoms in the primitive cell, and didn't keep that symmetry.", "Through its 6 O, Pb shares corners with 6 Pu. Through its 6 O, Pu shares corners with 2 Pb and 4 Pu (Pu–O–Pu 170°). That count leaves out K.", "Occupations of the f shells' natural orbitals, out of 1 for each spin, with U = 1 eV on Pu: Pu, majority 0.99, 0.98, 0.60, 0.39, 0.26, 0.23, 0.20 and minority 0.39, 0.25, 0.20, 0.15, 0.14, 0.08, 0.00. These 5f orbitals are found without spin–orbit coupling, which would mix them, so the real states are combinations of them.", "The electrons with a U may settle in several states, and this is the lowest that a search found in this cell. The orbitals with a U have less symmetry than the starting structure, and the atoms were free to follow. An order of f orbitals can distort a crystal far more here than it really does.", "Its band edges weren't searched for again with spin–orbit coupling, so its gap with that may be too wide."]}, "run_times": {"relaxation_and_ground_state": ["The learned potential PET-OMat, first guess at the structure, which DFT may not use (20 atoms): 9 s on 4 vCPUs (AMD EPYC).", "r²SCAN+U single point, 8 runs (20 atoms): from 18 s (3×3×3 k-mesh, light settings) to 87 s (3×3×3 k-mesh, spin-polarised) on 4 vCPUs (Intel Xeon), summing to 6.8 min.", "r²SCAN+U single point, 10 runs (spin-polarised): from 15 s (20 atoms, 3×3×3 k-mesh) to 4.0 min (40 atoms, 80 k-points) on 16 vCPUs, summing to 11 min.", "r²SCAN+U search for the lowest filling of the orbitals, 3 runs (spin-polarised, light settings): from 43 s to 7.2 min (both of those: 20 atoms, 2×2×2 k-mesh) on 4 vCPUs (Intel Xeon), summing to 10 min.", "r²SCAN+U relaxation, 2 runs (20 atoms, spin-polarised): 69 s (3×3×3 k-mesh, 6 steps) and 3.4 min (4×4×4 k-mesh, 15 steps) on 16 vCPUs.", "r²SCAN+U single point with band energies, 4 runs (40 atoms, spin-polarised): from 73 s (12 k-points, bands at 14 k-points) to 13 min (80 k-points, bands at 17 k-points) on 16 vCPUs, summing to 33 min.", "r²SCAN+U+SOC single point with band energies (40 atoms, 12 k-points, bands at 14 k-points): 22 min on 16 vCPUs (Intel Xeon).", "Together these used 20 vCPU-hours."]}}